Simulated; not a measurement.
{"formula": "Na4PbO4", "space_group": "P-1", "property": "band gap", "method": {"name": "HSE06, without phonons or spin–orbit coupling, but for the values that name the coupling", "program": "dft", "known_error": "In our tests on 150 semiconductors to which it gave 1 to 4 eV, HSE06 missed the measured gap by 0.3 eV on average, and was up to about 1 eV too narrow in ionic ones."}, "notes": ["The change that spin–orbit coupling makes to the gap is from HSE06 made self-consistent with it."], "caution": "The crystal's structure or ground state is in some doubt; see the notes after the results.", "structure": {"cell": {"a": 5.931, "b": 5.936, "c": 8.965, "alpha": 70.93, "beta": 82.49, "gamma": 68.76}, "sites": [["Na", "2i", 0.2214, 0.1121, 0.2054], ["Na", "2i", 0.2357, 0.9808, 0.5677], ["Na", "2i", 0.2461, 0.564, 0.4086], ["Na", "2i", 0.2518, 0.7481, 0.9949], ["Pb", "2i", 0.225, 0.3389, 0.7709], ["O", "2i", 0.0107, 0.1155, 0.8041], ["O", "2i", 0.0147, 0.685, 0.6225], ["O", "2i", 0.3419, 0.348, 0.9734], ["O", "2i", 0.4915, 0.1996, 0.6146]], "relaxed_in": "r²SCAN", "starting_structure": "a calculated one from the Materials Project"}, "values": {"band_gap_eV": 2.82, "gap_type": "direct", "valence_top_at": "Γ", "conduction_bottom_at": "Γ", "least_direct_gap_eV": 2.82, "band_gap_with_spin_orbit_eV": 2.82, "least_direct_gap_with_spin_orbit_eV": 2.82}, "ground_state": {"method": "r²SCAN", "program": "dft", "energy_above_hull_meV_per_atom": 22, "band_gap_eV": 1.81, "band_gap_with_spin_orbit_eV": 1.82, "magnetic_order": "none"}, "notes_on_the_results": {"notes": ["The remaining notes are on the crystal's structure and ground state.", "Learned potentials relaxed some other structures of this formula and put them higher, and DFT didn't calculate them, so one may still be lower."]}, "run_times": {"this_property": ["HSE06 single point, 2 runs (18 atoms): 12 s (32 k-points) and 13 s (18 k-points) on 16 vCPUs (AMD EPYC).", "HSE06+SOC single point (18 atoms, 18 k-points): 65 s on 16 vCPUs (AMD EPYC).", "Together these used 24 vCPU-minutes."]}}